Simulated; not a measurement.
{"formula": "Mg2Pb", "space_group": "Fm-3m", "property": "the elastic constants, and the bulk, shear and Young's moduli", "method": {"name": "small strains, starting from the crystal as relaxed in BLYP", "program": "our DFT code", "run_in": "BLYP", "as_run": ["Our DFT code strained the relaxed crystal, in BLYP."], "in_general": "The cell is strained slightly along each independent direction, its atoms are relaxed, and the elastic constants are read from the stresses, in the ground state's own method and magnetic order. The moduli are Hill's means for a dense polycrystal at 0 K. They say how a perfect crystal gives at first, and nothing of when it yields or breaks. Our DFT code, VASP or ABINIT gives the forces and stresses, and our own scripts fit the constants to them. Outside our DFT code they also relax the atoms, and they correct VASP's stress for its cutoff."}, "notes": ["Our DFT code strained the relaxed crystal, in BLYP."], "structure": {"cell": {"a": 7.006}, "sites": [["Mg", "8c", 0.25, 0.25, 0.25], ["Pb", "4a", 0, 0, 0]], "relaxed_in": "BLYP", "starting_structure": "a measured one from the Crystallography Open Database"}, "values": {"bulk_modulus_in_GPa": 30, "shear_modulus_in_GPa": 21, "Young's_modulus_in_GPa": 52}, "notes_on_the_results": {"notes": ["Elastic constants in GPa (atoms relaxed under strains of about 2%): C₁₁ = 53.2, C₁₂ = 18.3, C₄₄ = 24.4.", "A polycrystal, by Hill's mean: bulk modulus 29.9 GPa, shear modulus 21.3 GPa, Young's modulus 51.7 GPa, Poisson's ratio 0.21."]}, "run_times": {"this_calculation": ["Our DFT code, BLYP relaxation in a fixed cell for the elastic constants, 2 runs (3 atoms, 15×15×15 k-mesh, 3 steps): 10 to 40 s each on 16 vCPUs (Intel Xeon)."]}}